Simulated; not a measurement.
{"formula": "YScPtZn", "space_group": "F-43m", "property": "optical response and colour of a metal", "method": {"name": "r²SCAN", "program": "dft", "known_error": "In our tests on 21 metals, its reflectance near 633 nm missed the measured one by 4 percentage points in the median, but by 19 to 28 in copper, TiN and AuAl₂, and in an earlier test by 38 in VN."}, "notes": ["The spectrum is that of independent particles, without local fields or spin–orbit coupling. The free electrons' damping isn't calculated, but taken as 0.1 eV. The transitions between bands are smeared by 0.1 eV, and their lifetimes, which would smooth peaks and dips, are left out.", "A reflectance is a flat surface's at normal incidence, and the colour is that of its mirror reflection in daylight. They and ε are means over polarisations. The film is free-standing and has that mean ε, and the sunlight is AM1.5G. The sphere is far smaller than the wavelength, and a value for a range is a mean over photon energy. The dip is the lowest clear local minimum from 390 to 750 nm, and its place is only rough.", "The lowest plasmon is taken as the first energy at which ε₁ rises through zero with an ε₂ under 2, or under 5 if that zero is sharp. The strongest peak of energy loss can lie far higher. Over 8 eV ε₁ often grazes zero, so the plasmon can be many eV wide, and another zero could have counted. Its energy hasn't been tested against measurement."], "structure": {"cell": {"a": 6.825}, "sites": [["Y", "4a", 0, 0, 0], ["Sc", "4b", 0.5, 0.5, 0.5], ["Pt", "4c", 0.25, 0.25, 0.25], ["Zn", "4d", 0.75, 0.75, 0.75]], "relaxed_in": "r²SCAN", "starting_structure": "a calculated one from the Alexandria database"}, "values": {"unscreened_plasma_energy_of_free_electrons_eV": 4.26, "lowest_plasmon_eV": 12.7, "interband_onset_eV": null, "reflectance_percent": {"450 nm": 24, "550 nm": 38, "633 nm": 54, "650 nm": 56}, "permittivity_at_633_nm": {"ε1": -4.6, "ε2": 7.2}, "dip_in_reflectance": {"wavelength_nm": 450, "reflectance_percent": 24}, "interband_ε2": {"0.5 eV": 127, "0.75 eV": 55, "1 eV": 22, "1.25 eV": 11, "1.5 eV": 9.3, "2 eV": 6.6, "3 eV": 5.4, "5 eV": 11}, "plasmonic_quality_−ε1/ε2_at_633_nm": 0.64, "colour_CIELAB": {"L*": 69, "a*": 11, "b*": 21, "C*": 24}, "sunlight_absorbed_by_an_opaque_piece_percent": 41, "daylight_through_a_10_nm_film_percent": 56, "absorption_of_a_small_sphere_in_water_um2_per_um3": {"400 to 700 nm": 26, "700 to 1350 nm": 7.6}, "mean_interband_ε2_from_800_to_2500_nm": 37}, "ground_state": {"method": "r²SCAN", "program": "dft", "energy_above_hull_meV_per_atom": 72, "magnetic_order": "none"}, "notes_on_the_results": {"notes": ["The mean ε₁ first rises through zero at 2.36 eV, but with an ε₂ of 5.0 that is too damped to count as a plasmon. With such a loss a zero counts only if its width is under a fifth of its energy, and this one's width is 0.81 eV. The lowest zero that is sharp, or has little loss, is the plasmon at 12.70 eV.", "Up to 8 eV, the mean ε₂ of the transitions between bands has local peaks of 15 at 4.3 eV and 6.7 at 6.7 eV. It is already over 1 at 0.3 eV, the lowest energy that is looked at, so no onset is given. A clear window, in which it stays under 1 just above the plasmon, is looked for only where the plasmon lies under 5 eV.", "Between 0.5 and 5 eV, a small sphere of it in water absorbs with its most prominent peak at 2.23 eV, where its cross-section for each volume is 38 μm² per μm³ and ε is −1.5 + 5.6i. By 5 eV that cross-section has risen further, to 49. The sphere's plasmon needs ε₁ near −3.5 and a small ε₂."]}, "run_times": {"this_property": ["r²SCAN single point with independent-particle optics (4 atoms, 9×9×9 k-mesh, 66 bands, k·p interpolation between the k-points): 44 s on 4 vCPUs (Intel Xeon)."]}}